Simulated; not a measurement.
{"what": "The least recoil energy that knocks AlBr off a surface, as in sputtering and in the ion step of plasma atomic layer etching", "surface": "bare α-Al₂O₃(0001), then modified (O replaced by 2 Br: 4 in the cell, or 2.9 per nm²)", "kick": "It's given to the group AlBr, led by its Al, along the outward normal. All its atoms get the same velocity, whereas a real collision usually hits one. Of a recoil of the Al alone, only 25% would be the motion of the group as a whole, so its threshold could be quite different.", "series": "Other records change the material, its ending, the modifier, its coverage, the kicked atoms or the angle.", "method": "Born–Oppenheimer molecular dynamics in plane-wave PAW DFT, with r²SCAN in VASP, a cutoff of 400 eV and no dipole correction. It has Γ alone, Gaussian smearing of 0.08 eV, whose free energy it follows, and the PAW files Al, Br and O.", "search": "The kicked atoms are given one common velocity, and the rest start still, at 0 K. Velocity Verlet moves them on VASP's forces, with no thermostat and a time step that keeps each move under about 0.1 Å. As bonds stretch, the electrons are solved again from spin-polarised starts, and a lower state is taken. A trial near the threshold then goes back to about where that state became the lower. The energy that it still gains is added to the outward motion of the kicked atoms and their ligands. A trial ends once the leading atom has turned back, or has come clear, with whatever it carries, by 2.5 Å more than the covalent radii's sum and at least 4 Å, or by 0.8 Å less once it's over the whole slab and pulled by under 0.2 eV/Å. One that does neither in 1.6 ps or 700 steps, or that nears the slab's next image, counts as not leaving. One that is clear counts as leaving if it has energy to spare. That is its kinetic energy along the normal, less the binding that remains and the numerical drift of the total energy, of which a hot molecule, or one with atoms that weren't kicked, is charged only its rise's share. The binding comes from the slab and the fragment calculated apart, each neutral and as it stands. Kicks are tried until one that takes it off and one that doesn't lie within 6%. That assumes that a stronger kick never does less, which can fail where the atom runs into others or can take them with it. Where that seemed likely, a weaker kick was tried too.", "limits": "This is one site and one direction, and counts only the first flight. What leaves is taken to be neutral, and the electrons stay in their lowest state that was found. Their total spin is free to change, which a real flight may be too quick for, and would then cost more. There are no vibrations, which would spread the threshold, and no spin–orbit coupling, which would lower it for a heavy open-shell atom. It isn't the ion energy at which sputtering begins, since an ion passes on only part of its energy, and that has to be turned outwards.", "check_against_measurements": "Three thresholds in r²SCAN were checked against electron-beam damage. A threshold's largest part is the energy to free an atom, which was checked by 24 elements' cohesive energies, without zero-point or spin–orbit terms. In r²SCAN those are a mean of 0.36 eV (6%) off, and the differences between elements 0.51 eV (25%), of which 94% have the right sign. The three thresholds meet the marks that were set beforehand, and those differences miss theirs, of 20%. Neither check has a surface of this sort, so it's unchecked.", "slab": "Al₅₆Br₈O₈₀, over 137 Å². The slab was cut from the bulk crystal, with 4 Al–O₃–Al layers, of which the lowest is held. Its back is bare and relaxed. The modified layer is the lowest, in r²SCAN+rVV10 in our DFT code, of those that learned potentials proposed after 7,659 trial structures. A plasma leaves a layer that is less ordered, and often thicker. Its lattice is r²SCAN+rVV10's, from our DFT code. Its free atoms were relaxed in r²SCAN in VASP, to a largest force of 0.04 eV/Å.", "threshold_in_r²SCAN": {"eV": 21.0, "between_eV": [20.4, 21.57], "found": "as the middle of those two kicks, to within 2.8%", "the_Al_leaves_just_above_it_as": "AlBr, so stretched that it may come apart", "ratio_to_the_frozen_removal_energy": 2.05}, "doubts": ["Some of these results are doubtful; see the notes after them."], "the_kicked_atoms": {"about": "In r²SCAN, before the kick. Bonds are judged by distance, up to 1.25 times the covalent radii's sum, but none is counted between a compound's cations, and only one for an H on a non-metal. Bader's charges scatter by about 0.1 e between like atoms.", "kicked_mass_Da": 106.9, "depth_of_the_Al_under_the_highest_atom_Å": 1.99, "bonds_to_the_rest_Å": {"Al–O": [1.78, 1.84, 1.92], "Al–Br": [2.82]}, "bonds_within_the_group_Å": {"Al–Br": [2.25]}, "in_the_way": "Going straight, a kicked Al would pass 2.34 Å from Br 139. They're 2.82 Å apart at rest, and their covalent radii sum to 2.41.", "Bader_charges_e": {"the_kicked_Al": 2.42, "the_whole_group": 1.66, "mean_of_the_atoms_that_hold_it": {"Br": -0.77, "O": -1.67}}, "the_slab's_gap_on_these_k_points_eV": 3.78}, "frozen_removal_energy": {"about": "The energy to take the kicked atoms far away with every atom frozen, theirs and the slab's, as single points on the r²SCAN structure. The slab and the free atoms are each neutral, and each the lowest that a few starting spins led to. The other methods start from r²SCAN's electronic states, and only rVV10 has long-range dispersion. Nothing relaxes, so it's more than a desorption energy.", "eV": {"r²SCAN": 10.22, "r²SCAN+rVV10": 10.51, "PBEsol": 9.7, "RPBE": 8.48, "HSE06": 10.4}, "the_methods": "agree that it costs energy", "spread_eV": 2.03, "spread_%_of_r²SCAN's": 19.9, "moments_in_r²SCAN_μB": {"free AlBr": 0, "the slab that is left": 2.0}}, "trials_in_r²SCAN": [{"kick_eV": 14.6, "outcome": "the Al turned back", "kicked_atoms_that_tore_off_the_Al": ["Br"], "others_that_flew_clear_and_were_taken_out": ["Br, with 4.63 eV along the normal"], "after_fs": 105, "steps_calculated": 55, "highest_rise_of_the_group's_centre_Å": 2.98, "gained_by_changes_of_spin_state_eV": 0.03, "drift_of_the_total_energy_%_of_the_kick": 0.9}, {"kick_eV": 18.25, "outcome": "the Al turned back", "kicked_atoms_that_tore_off_the_Al": ["Br"], "others_that_flew_clear_and_were_taken_out": ["Br, with 4.57 eV along the normal"], "after_fs": 365, "steps_calculated": 145, "highest_rise_of_the_group's_centre_Å": 5.09, "gained_by_changes_of_spin_state_eV": 0.01, "drift_of_the_total_energy_%_of_the_kick": 1.1}, {"kick_eV": 20.4, "outcome": "the Al turned back", "kicked_atoms_that_tore_off_the_Al": ["Br"], "others_that_flew_clear_and_were_taken_out": ["Br, with 4.87 eV along the normal", "Br, with 0.23 eV along the normal"], "after_fs": 407, "steps_calculated": 172, "highest_rise_of_the_group's_centre_Å": 6.5, "gained_by_changes_of_spin_state_eV": 0.03, "drift_of_the_total_energy_%_of_the_kick": 0.3}, {"kick_eV": 21.57, "outcome": "AlBr leaves, and is so stretched that it may come apart", "after_fs": 179, "steps_calculated": 98, "highest_rise_of_the_group's_centre_Å": 7.68, "kinetic_energy_along_the_normal_eV": 6.4, "binding_that_remains_eV": 0.58, "spare_eV": 5.69, "gained_by_changes_of_spin_state_eV": 0.04, "drift_of_the_total_energy_%_of_the_kick": 0.7}, {"kick_eV": 22.81, "outcome": "AlBr leaves", "after_fs": 145, "steps_calculated": 87, "highest_rise_of_the_group's_centre_Å": 6.85, "kinetic_energy_along_the_normal_eV": 8.35, "binding_that_remains_eV": 0.48, "spare_eV": 7.73, "gained_by_changes_of_spin_state_eV": 0.04, "drift_of_the_total_energy_%_of_the_kick": 0.7}], "the_slowest_flight_that_left": {"about": "In r²SCAN, after the kick of 21.57 eV. The rise, the kinetic energy and the pull are along the normal, for the centre of mass of the kicked atoms with any ligands that hung on them, less any that have broken away. Their moment is that within the PAW spheres, which hold only part of it.", "columns": ["fs", "rise_Å", "kinetic_energy_eV", "the_cell's_potential_energy_eV", "pull_back_eV_per_Å", "moment_μB"], "rows": [[8.52, 0.52, 19.9, 1.54, 4.86, 0.0], [17.3, 1.03, 17.39, 3.37, 4.67, 0.0], [26.32, 1.52, 15.37, 4.79, 3.57, 0.0], [35.76, 2.01, 13.88, 6.04, 2.63, 0.0], [47.42, 2.58, 12.57, 7.25, 2.02, 0.0], [58.08, 3.07, 11.64, 7.99, 1.76, 0.0], [69.37, 3.58, 10.74, 8.84, 1.83, 0.0], [79.26, 4.01, 10.0, 9.73, 1.84, 0.24], [91.68, 4.52, 9.06, 10.41, 1.72, 0.48], [104.61, 5.03, 8.25, 10.97, 1.53, 0.56], [117.93, 5.54, 7.5, 11.63, 1.3, 0.5], [131.55, 6.03, 7.07, 12.12, 0.61, 0.37], [145.41, 6.52, 6.8, 12.38, 0.51, 0.31], [159.55, 7.01, 6.59, 12.58, 0.37, 0.26], [174.08, 7.51, 6.44, 12.77, 0.23, 0.19]], "hardest_pull_eV_per_Å": 5.03, "at_a_rise_of_Å": 0.7, "as_AlBr_comes_clear": {"angle_from_the_normal_deg": 20, "kinetic_energy_of_its_sideways_motion_eV": 0.81, "kinetic_energy_of_its_rotation_and_vibration_eV": 0.05, "kinetic_energy_of_the_slab_eV": 1.6, "largest_move_of_an_atom_of_the_slab_Å": 1.03}}, "tests_of_the_method": {"The frozen removal energy in r²SCAN on a shifted 2×2 mesh": {"eV": 10.22, "difference_eV": 0.01, "difference_%": 0.1}}, "structure": {"about": "In Å, with atoms counted from 0.", "cell": [[12.576, 0.0, 0.0], [-6.288, 10.891, 0.0], [0.0, 0.0, 23.9]], "symbols": ["Al", "Al", "Al", "Al", "Al", "Al", "Al", "O", "O", "O", "O", "O", "O", "O", "O", "O", "O", "O", "O", "O", "O", "O", "O", "O", "O", "O", "O", "O", "Al", "Al", "Al", "Al", "Al", "Al", "Al", "Al", "Al", "Al", "Al", "Al", "Al", "Al", "O", "O", "O", "O", "O", "O", "O", "O", "O", "O", "O", "O", "O", "O", "O", "O", "O", "O", "O", "O", "O", "Al", "Al", "Al", "Al", "Al", "Al", "Al", "Al", "Al", "Al", "Al", "Al", "Al", "Al", "O", "O", "O", "O", "O", "O", "O", "O", "O", "O", "O", "O", "O", "O", "O", "O", "O", "O", "O", "O", "O", "Al", "Al", "Al", "Al", "Al", "Al", "Al", "Al", "Al", "Al", "Al", "Al", "Al", "Al", "O", "O", "O", "O", "O", "O", "O", "O", "O", "O", "O", "O", "O", "O", "O", "O", "Al", "Al", "Al", "Al", "Al", "Al", "Al", "O", "Br", "Br", "Br", "Br", "Br", "Br", "Br", "Br"], "positions": [[0.001, 0.0, 2.0], [-0.897, 4.668, 2.0], [-1.796, 9.335, 2.0], [3.594, 3.112, 2.0], [2.696, 7.78, 2.0], [8.085, 1.556, 2.0], [7.187, 6.224, 2.0], [-3.37, 9.925, 2.137], [2.019, 3.702, 2.137], [1.121, 8.369, 2.137], [6.511, 2.146, 2.137], [5.612, 6.814, 2.137], [11.002, 0.59, 2.137], [-2.472, 5.258, 2.137], [3.871, 1.453, 2.137], [2.972, 6.121, 2.137], [2.074, 10.788, 2.137], [7.464, 4.565, 2.137], [6.565, 9.233, 2.137], [-0.621, 3.009, 2.137], [-1.519, 7.677, 2.137], [1.299, 1.069, 2.137], [0.401, 5.737, 2.137], [-0.498, 10.404, 2.137], [4.892, 4.181, 2.137], [3.994, 8.848, 2.137], [9.383, 2.625, 2.137], [-4.091, 7.293, 2.137], [0.899, 2.594, 3.002], [0.001, 7.261, 3.002], [5.39, 1.038, 3.002], [4.492, 5.705, 3.002], [3.594, 10.373, 3.002], [8.984, 4.149, 3.002], [-4.49, 8.817, 3.002], [2.696, 0.526, 3.269], [1.805, 5.182, 3.278], [0.9, 9.863, 3.264], [6.287, 3.633, 3.277], [5.395, 8.297, 3.275], [10.777, 2.074, 3.262], [-2.702, 6.742, 3.272], [0.599, 4.054, 4.296], [-0.285, 8.71, 4.287], [5.107, 2.49, 4.273], [4.206, 7.165, 4.302], [9.599, 0.939, 4.266], [8.693, 5.604, 4.294], [-4.767, 10.262, 4.266], [-0.21, 1.633, 4.281], [-1.112, 6.301, 4.307], [4.278, 0.068, 4.269], [3.378, 4.747, 4.291], [2.485, 9.404, 4.275], [7.866, 3.191, 4.279], [6.98, 7.839, 4.292], [2.3, 2.117, 4.259], [1.398, 6.797, 4.283], [6.796, 0.547, 4.288], [5.889, 5.232, 4.283], [4.995, 9.885, 4.266], [10.383, 3.667, 4.258], [-3.082, 8.322, 4.29], [0.024, -0.012, 5.143], [-0.929, 4.655, 5.123], [-1.811, 9.356, 5.125], [3.603, 3.103, 5.18], [2.7, 7.796, 5.127], [8.09, 1.571, 5.175], [7.161, 6.217, 5.191], [0.916, 2.567, 5.596], [0.033, 7.295, 5.604], [5.381, 1.067, 5.61], [4.503, 5.713, 5.64], [3.634, 10.373, 5.582], [8.937, 4.16, 5.611], [-4.52, 8.815, 5.616], [-0.658, 3.259, 6.522], [-1.461, 7.912, 6.544], [3.873, 1.663, 6.451], [2.89, 6.36, 6.486], [8.452, 0.136, 6.457], [7.461, 4.817, 6.523], [6.555, 9.458, 6.445], [1.129, 0.969, 6.458], [0.272, 5.703, 6.506], [-0.702, 10.251, 6.442], [4.719, 4.079, 6.47], [3.786, 8.793, 6.526], [9.215, 2.554, 6.433], [8.334, 7.167, 6.499], [-3.197, 9.795, 6.447], [2.216, 3.568, 6.395], [1.33, 8.338, 6.468], [6.729, 2.027, 6.429], [5.789, 6.718, 6.499], [11.234, 0.483, 6.376], [-2.276, 5.118, 6.436], [2.743, 0.586, 7.545], [1.847, 5.021, 7.341], [0.901, 10.018, 7.204], [6.272, 3.567, 7.416], [5.369, 8.403, 7.603], [10.784, 1.983, 7.197], [-2.649, 6.716, 7.251], [0.121, 0.0, 7.699], [-0.772, 4.826, 7.702], [-1.957, 9.345, 7.685], [3.639, 3.123, 7.826], [2.768, 7.789, 7.664], [8.135, 1.622, 7.858], [7.138, 6.307, 7.789], [2.422, 2.067, 8.577], [6.985, 0.376, 8.506], [5.166, 9.965, 8.618], [-2.913, 8.152, 8.706], [-4.685, 10.451, 8.588], [0.637, 4.255, 8.566], [5.155, 2.613, 8.574], [4.178, 7.358, 8.608], [9.744, 1.383, 8.562], [8.497, 5.832, 9.047], [-2.071, 10.83, 8.582], [3.205, 4.757, 8.529], [7.653, 3.149, 8.597], [6.806, 7.861, 8.578], [-0.401, 1.554, 8.674], [-1.599, 6.049, 8.599], [0.946, 2.654, 9.315], [-2.669, 6.657, 9.891], [5.467, 1.005, 9.263], [4.422, 5.76, 9.336], [4.576, 11.346, 9.541], [7.527, 4.462, 9.715], [-4.543, 8.874, 9.273], [6.061, 5.142, 8.775], [5.546, 0.881, 11.51], [0.873, 2.653, 11.556], [1.188, 8.359, 9.337], [-4.297, 8.333, 11.47], [7.872, 4.144, 11.883], [-1.426, 6.267, 11.725], [4.125, 11.073, 11.697], [4.31, 5.73, 11.576]], "held_atoms": [0, 1, 2, 3, 4, 5, 6, 7, 8, 9, 10, 11, 12, 13, 14, 15, 16, 17, 18, 19, 20, 21, 22, 23, 24, 25, 26, 27, 28, 29, 30, 31, 32, 33, 34], "kicked_atoms": [129, 141], "direction_of_the_kick": [0, 0, 1], "moves_of_over_0.2_Å_by_the_end_of_the_trial_at_21.57_eV": {"Al 104": [-0.09, -0.11, 0.23], "Al 105": [0.12, -0.1, 0.16], "O 116": [0.07, -0.17, 0.19], "O 121": [0.18, -0.12, -0.35], "O 125": [-0.06, -0.11, 0.24], "O 127": [0.09, -0.17, 0.06], "Al 129": [-1.68, -0.4, 6.52], "Al 133": [0.24, 0.12, 0.01], "Al 134": [0.11, -0.26, 0.04], "Br 139": [0.52, -0.55, 0.7], "Br 140": [0.64, 0.51, 0.06], "Br 141": [-1.38, 0.04, 8.07]}}, "notes_on_the_results": {"doubts": ["A kick of 14.6 eV already tears Br off the Al, which stays. So the kick that the Al needs doesn't show how strongly it's held."]}, "run_times": ["r²SCAN relaxation in VASP (144 atoms): 431 s on 32 vCPUs (AMD EPYC).", "single point in VASP (r²SCAN), 6 runs (142 to 144 atoms): 93 to 3,421 s each on 32 vCPUs (AMD EPYC, Intel Xeon).", "single points of a free atom or molecule in VASP, in several spin states (r²SCAN), 3 runs (2 atoms): 42 to 47 s each on 16 vCPUs (AMD EPYC, Intel Xeon).", "a leg of a r²SCAN trajectory in VASP, 27 runs (144 atoms): 1,414 to 5,500 s each on 32 vCPUs (AMD EPYC, Intel Xeon).", "single points in VASP (r²SCAN, r²SCAN+rVV10, PBEsol, RPBE), 2 runs (142 to 144 atoms): 245 to 650 s each on 32 vCPUs (AMD EPYC).", "single points of a free atom or molecule in VASP, in several spin states (r²SCAN, r²SCAN+rVV10, PBEsol, RPBE) (2 atoms): 73 s on 16 vCPUs (AMD EPYC).", "r²SCAN single point in VASP, with Bader's charges by critic2 (144 atoms): 130 s on 32 vCPUs (Intel Xeon).", "single points in VASP (r²SCAN, HSE06), 2 runs (142 to 144 atoms): 697 to 4,675 s each on 32 vCPUs (AMD EPYC).", "single points of a free atom or molecule in VASP, in several spin states (r²SCAN, HSE06) (2 atoms): 80 s on 16 vCPUs (AMD EPYC)."]}